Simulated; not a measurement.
{"formula": "Y4RuAl12", "space_group": "Im-3m", "property": "Bader charges", "method": {"name": "r²SCAN, with Bader's analysis of the density", "program": "our DFT code", "known_error": "In our tests on over 100 crystals, our DFT code's and VASP's mean charges of an element differed by 0.01 e in the median, and by about 0.3 e at most, in perchlorates, where our DFT code's match a calculation with all the electrons."}, "notes": ["Sites are numbered by element in the order of the structure's list, and are given only where an element's atoms differ by 0.05 e or more.", "A Bader charge is not an oxidation state: in a salt it's usually smaller, and in an alloy it also counts how the atoms share the space.", "Our own script averages the atoms' charges, and gives any maximum of the density on a bond between two like atoms of a non-metal or metalloid to those atoms.", "Electrons between the atoms, as in an electride, count as an atom's unless the density has a maximum there."], "structure": {"cell": {"a": 8.614}, "sites": [["Y", "8c", 0.25, 0.25, 0.25], ["Ru", "2a", 0, 0, 0], ["Al", "12d", 0.25, 0, 0.5], ["Al", "12e", 0.2839, 0, 0]], "relaxed_in": "r²SCAN", "starting_structure": "a calculated one from the Alexandria database"}, "values": {"mean_charges_e": {"Y": 1.39, "Ru": -3.82, "Al": -0.15}, "charges_of_unlike_sites_e": {"Al1": -0.48, "Al2": 0.18}, "mean_basin_volumes_Å3": {"Y": 15.8, "Ru": 34.7, "Al": 18.5}}, "ground_state": {"method": "r²SCAN", "program": "our DFT code", "energy_above_hull_meV_per_atom": 46, "magnetic_order": "none"}, "run_times": {"this_property": ["Our DFT code, r²SCAN single point with Bader charges (17 atoms, 9×9×9 k-mesh): 10 s on 16 vCPUs (AMD EPYC)."]}}